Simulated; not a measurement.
{"formula": "KLi2YCl6", "space_group": "R3", "property": "relaxed structure and formation energy", "method": {"name": "r²SCAN+rVV10", "program": "dft"}, "notes": ["The hull is built from a list of measured and predicted phases of these elements, in the same method. Most of those were relaxed by a learned potential and then loosely by DFT, which in a few left the potential's cell as it was.", "In our tests the cohesive energies of 22 transition metals missed by 0.4 eV per atom on average, and a compound carries its elements' errors in proportion.", "A label such as Li1 counts that element's sites, in the structure's order.", "The formation energy is relative to bcc K, bcc Li, hcp Y (ferromagnetic in r²SCAN+rVV10, unlike the real metal; the moments lower that metal by about 40 meV per Y atom) and Cl₂ molecules.", "Our list of phases has no other structure of this formula, so none was compared.", "The gap of a halide in r²SCAN+rVV10 is typically 25 to 35% too narrow, by our tests."], "values": {"formation_energy_eV_per_atom": -2.378, "energy_above_hull_meV_per_atom": 43, "cohesive_energy_eV_per_atom": 4.02, "band_gap_eV": 5.68, "gap_is_direct": true, "least_direct_gap_eV": 5.68, "density_g_per_cm3": 2.45, "volume_Å3_per_atom": 24.02, "magnetic_order": "none", "dimensions_of_bonding": 3, "is_polar": true, "nearest_neighbours_Å": {"Li–Cl": 2.46, "Y–Cl": 2.65, "K–Cl": 2.97}, "neighbours": {"K": "6 Cl (3 at 2.97 and 3 at 3.17 Å) [KCl₆ octahedron, angles 74 to 112°]", "Li1": "6 Cl (3 at 2.46 and 3 at 2.74 Å) [LiCl₆ octahedron, uneven bonds, angles 82 to 96°]", "Li2": "6 Cl (3 at 2.53 and 3 at 2.71 Å) [LiCl₆ octahedron, angles 79 to 99°]", "Y": "6 Cl at 2.65 Å [YCl₆ octahedron, angles 80 to 101°]", "Cl1": "2 Li at 2.53 and 2.74 Å, 1 Y at 2.65 Å and 1 K at 3.17 Å", "Cl2": "2 Li at 2.46 and 2.71 Å, 1 Y at 2.65 Å and 1 K at 2.97 Å"}, "shortest_distances_of_other_pairs_Å": {"Li–Y": 3.6, "K–Li": 3.88}, "lowest_mixture_of_other_formulas": [{"formula": "LiCl", "space_group": "Fm-3m", "share_of_atoms": 0.4, "formation_energy_eV_per_atom": -2.126, "structure_is_from": "the Materials Project"}, {"formula": "KY2Cl7", "space_group": "P2_1/c", "share_of_atoms": 0.333, "formation_energy_eV_per_atom": -2.654, "structure_is_from": "the Materials Project"}, {"formula": "K2YCl5", "space_group": "Pnma", "share_of_atoms": 0.267, "formation_energy_eV_per_atom": -2.572, "structure_is_from": "the Materials Project"}], "energy_above_that_mixture_meV_per_atom": 43}, "structure": {"cell": {"a": 6.757, "c": 18.224}, "sites": [["K", "3a", 0, 0, 0], ["Li", "3a", 0, 0, 0.213], ["Li", "3a", 0, 0, 0.721], ["Y", "3a", 0, 0, 0.5233], ["Cl", "9b", 0.0155, 0.3306, 0.7913], ["Cl", "9b", 0.0915, 0.7505, 0.2864]], "relaxed_in": "r²SCAN+rVV10", "before_relaxation": {"source": "a calculated one from the Alexandria database", "space_group": "R3", "cell": {"a": 6.907, "c": 19.002}, "sites": [["K", "3a", 0, 0, 0], ["Li", "3a", 0, 0, 0.213], ["Li", "3a", 0, 0, 0.7251], ["Y", "3a", 0, 0, 0.5171], ["Cl", "9b", 0.0016, 0.3254, 0.7832], ["Cl", "9b", 0.084, 0.7398, 0.2749]]}}, "notes_on_the_results": {"notes": ["DFT reaches this structure both by itself and after a learned potential has taken the relaxation's first steps. No distortion of lower symmetry was looked for, except any that an order of spins or orbitals brings, so the crystal may be unstable against one.", "Through its 6 Cl, Li1 shares edges with 3 Y, and corners with 6 Li (Li–Cl–Li 134 to 154°). Through its 6 Cl, Li2 shares a face with 1 Y, and corners with 6 Li (Li–Cl–Li 134 to 154°) and 3 Y. Through its 6 Cl, Y shares a face with 1 Li, edges with 3 Li, and corners with 3 Li. That count leaves out K.", "No moments survive from a start with parallel spins.", "The band gap is direct, at a point near k = (0.41, −0.37, 0.16). The conduction bands are as low at the zone-boundary point k = (0.5, 0, 0.5), to within 0.01 eV. Here k is in the reciprocal axes of the conventional cell."], "on_the_method": {"known_error": "On compounds with a large volume per atom in our tests, it missed measured formation enthalpies by 0.06 eV per atom and volumes by 1.7% on average. Its competing phases and elements may have used any of our builds. Put on one zero, their energies agreed within 0.13 meV per atom in nine of ten, but about one magnetic run in fifty ended in another state."}}, "run_times": {"relaxation_and_ground_state": ["The learned potential PET-MAD, first guess at the structure, which DFT may not use (10 atoms): 10 s on 4 vCPUs (AMD EPYC).", "r²SCAN+rVV10 single point, 3 runs (10 atoms): from 24 s (50 k-points, spin-polarised) to 30 s (196 k-points) on 4 vCPUs (Intel Xeon), summing to 81 s.", "r²SCAN+rVV10 relaxation (10 atoms, 50 k-points, 6 steps): 8 s on 16 vCPUs (Intel Xeon).", "r²SCAN+rVV10 relaxation (10 atoms, 25 k-points, 6 steps): 20 s on 4 vCPUs (Intel Xeon).", "r²SCAN+rVV10 single point with band energies, 3 runs (10 atoms, 50 k-points): from 13 s (bands at 30 k-points) to 26 s (bands at 32 k-points) on 4 vCPUs (Intel Xeon), summing to 55 s.", "Together these used 13 vCPU-minutes."]}}